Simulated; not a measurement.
{"formula": "C10H18O6", "space_group": "P2_1/c", "property": "spin–orbit splittings at the band edges", "method": {"name": "r²SCAN with spin–orbit coupling", "program": "dft", "known_error": "In our tests on 11 semiconductors with no atom heavier than tellurium, r²SCAN's split-off energies were typically 5% under the measured ones (in Carrier and Wei, arXiv:cond-mat/0403409), while its gaps are usually too narrow, and its spin splittings have had only one test against measurement (Sakano et al., arXiv:1205.3005)."}, "notes": ["The bands, and so the gap, were made self-consistent with spin–orbit coupling, with no atom moved.", "The crystal has an inversion, which with time reversal keeps every level twofold, so no band's spins are split.", "Coordinates of k are in the reciprocal axes of the conventional cell.", "The remaining notes are on the crystal's structure and ground state.", "In a crystal of molecules, the gap in r²SCAN+rVV10 was typically 35 to 45% narrower than by G₀W₀ in our tests."], "structure": {"cell": {"a": 6.375, "b": 5.828, "c": 14.382, "beta": 116.2}, "sites": [["C", "4e", 0.0603, 0.1631, 0.3423], ["C", "4e", 0.1316, 0.5171, 0.0135], ["C", "4e", 0.1591, 0.5422, 0.914], ["C", "4e", 0.1967, 0.7061, 0.1829], ["C", "4e", 0.2302, 0.7233, 0.0848], ["H", "4e", 0.0714, 0.1312, 0.2696], ["H", "4e", 0.0673, 0.6973, 0.8742], ["H", "4e", 0.1442, 0.6209, 0.5436], ["H", "4e", 0.2531, 0.6327, 0.7262], ["H", "4e", 0.2522, 0.142, 0.9599], ["H", "4e", 0.3018, 0.012, 0.8013], ["H", "4e", 0.3105, 0.1713, 0.6386], ["H", "4e", 0.3434, 0.5668, 0.9324], ["H", "4e", 0.4163, 0.74, 0.1053], ["O", "4e", 0.1928, 0.1313, 0.8848], ["O", "4e", 0.2587, 0.1879, 0.5641], ["O", "4e", 0.3402, 0.5216, 0.2437]], "relaxed_in": "r²SCAN+rVV10", "starting_structure": "a measured one from the Crystallography Open Database"}, "values": {"r²SCAN_gap_without_the_coupling_eV": 5.61, "r²SCAN_gap_with_the_coupling_eV": 5.61, "valence_top_at": "zone-boundary point k = (0.5, 0, 0)", "conduction_bottom_at": "Γ", "valence_spin_splitting_meV": 0, "valence_spin_splitting_coefficient_α_eV_Å": 0, "conduction_spin_splitting_meV": 0, "conduction_spin_splitting_coefficient_α_eV_Å": 0}, "ground_state": {"method": "r²SCAN+rVV10", "program": "dft", "energy_above_hull_meV_per_atom": 147, "magnetic_order": "none"}, "notes_on_the_results": {"notes": ["Without the coupling, neither edge is a threefold level that lies clear of the other bands, so no split-off energy is given.", "The remaining notes are on the crystal's structure and ground state.", "Its volume ends 6% smaller than in the measured structure from which it began. The calculation leaves out thermal and zero-point expansion."]}, "run_times": {"this_property": ["r²SCAN single point, 2 runs (68 atoms): 7 s (24 k-points) and 9 s (80 k-points) on 16 vCPUs (AMD EPYC).", "r²SCAN single point with band energies, 3 runs (68 atoms, 24 k-points): from 9 s (bands at 35 k-points) to 20 s (bands at 55 k-points) on 16 vCPUs (AMD EPYC), summing to 40 s.", "r²SCAN+SOC single point with band energies (68 atoms, 24 k-points, with a search for the band edges over many further k-points): 21 s on 16 vCPUs (AMD EPYC).", "Together these used 21 vCPU-minutes."]}}